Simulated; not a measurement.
{"formula": "TiCrB3", "space_group": "Cmcm", "property": "altermagnetism and spin splitting", "method": {"name": "r²SCAN", "program": "dft", "known_error": "Its classing of a given order agreed with a second analysis for all 137 antiferromagnets in our tests, so it is as sure as the calculated order and structure."}, "notes": ["In the calculated order, spins are opposed in half of the Cr–Cr pairs at 2.71 Å and in all at 2.99 Å. The real crystal's pattern can be another.", "The remaining notes are on the crystal's structure and ground state.", "r²SCAN puts the magnetic metals Cr, Fe and Co too low in energy beside many of their compounds, so one that has been made can seem unstable, most of all where that element is among its competing phases.", "r²SCAN can give a metal moments that are too large, or that the real one lacks, and can choose the wrong order."], "caution": "The crystal's structure or ground state is in some doubt; see the notes after the results.", "structure": {"cell": {"a": 3.141, "b": 18.205, "c": 2.987}, "sites": [["Ti", "4c", 0, 0.0724, 0.25], ["Cr", "4c", 0, 0.7946, 0.25], ["B", "4c", 0, 0.3791, 0.25], ["B", "4c", 0, 0.4758, 0.25], ["B", "4c", 0, 0.6723, 0.25]], "relaxed_in": "r²SCAN", "starting_structure": "a calculated one from the Alexandria database"}, "values": {"is_altermagnet": false, "largest_spin_moment_within_a_sphere_μB": 1.38}, "ground_state": {"method": "r²SCAN", "program": "dft", "energy_above_hull_meV_per_atom": 48, "magnetic_order": "antiferromagnetic"}, "notes_on_the_results": {"notes": ["It isn't an altermagnet, since a translation takes one spin's atoms to the other's, which makes the two spins' bands the same at every k-point. None of the orders that were searched is one.", "The remaining notes are on the crystal's structure and ground state.", "In its magnetic order, a distortion strains the crystal by up to 0.3%, which is averaged out in the structure that is given."]}}